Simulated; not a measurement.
{"formula": "YF3", "space_group": "Pnma", "property": "point defect", "of": {"defect": "Hf on Y's site"}, "method": {"name": "HSE06 supercell at one k-point, with the atoms relaxed from where r²SCAN left them after a search in PBEsol, and corrected for its size, with r²SCAN's changes of energy in a larger supercell of 192 atoms", "program": "VASP 6.6.1, with our DFT code for the band gap and the permittivities, and pydefect 0.10.1 for the correction", "known_error": "Twenty donors' levels were 0.13 eV from measured ones on average, but the eight deeper than 0.1 eV were 0.3 off and the worst 1.2; those tests had no larger supercell and no relaxation in the hybrid."}, "notes": ["Charges from +1 to −3 were calculated, in a supercell of 96 atoms whose images lie 10.3 Å apart. There, at one mean-value k-point, away from Γ, VASP relaxed 32 defect structures with PBEsol, and then, with r²SCAN, the best at each charge that the defect held. A relaxation stops, often at its first step in the second functional, once it is predicted to gain under 4 meV more in the first or 8 meV in the second, and that gain is counted. One that runs out of steps may have up to 50 meV left. The size correction (after Kumagai and Oba) uses a static permittivity of 9.2 to 14.1 by axis.", "Where Hf has a partly filled d or f shell, its levels are less sure, since its starting structures and spins are r²SCAN's, and a hybrid too can misplace such a shell.", "Only the nearest neighbours are listed, so longer bonds may be left out.", "The remaining notes are on the crystal's structure and ground state.", "The gap of a halide in r²SCAN is typically 25 to 35% too narrow, by our tests."], "caution": "Some of these results are doubtful; see the notes after them.", "values": {"host_band_gap_eV": 10.25, "stable_charges": null, "transition_levels": [{"charges": "+1/0", "above_valence_band_eV": 7.92, "below_conduction_band_eV": 2.32}, {"charges": "0/-2", "above_valence_band_eV": null, "below_conduction_band_eV": null}, {"charges": "-2/-3", "above_valence_band_eV": 9.92, "below_conduction_band_eV": 0.33}], "capture_of_a_carrier": {"charge_before": 0, "captures": "hole", "zero_phonon_line_eV": 7.92, "relaxation_energy_eV": 1.73, "mean_phonon_energy_meV": 50, "huang_rhys_factor": 34.6, "classical_barrier_to_nonradiative_capture_eV": 5.52, "emission_peak_if_radiative_eV": 6.19, "emission_width_at_300_K_eV": 0.8}}, "structure": {"cell": {"a": 6.378, "b": 6.862, "c": 4.375}, "sites": [["Y", "4c", 0.1311, 0.25, 0.0621], ["F", "4c", 0.4775, 0.25, 0.912], ["F", "8d", 0.1653, 0.5632, 0.8798]], "relaxed_in": "r²SCAN", "starting_structure": "a measured one from the Crystallography Open Database"}, "ground_state": {"method": "r²SCAN", "program": "our DFT code", "energy_above_hull_meV_per_atom": 0, "magnetic_order": "none"}, "notes_on_the_results": {"notes": ["VASP then relaxed the perfect cell and five of the defect's structures in HSE06, on the same lattice. The perfect cell's atoms moved by up to 0.02 Å, which gained 0.03 eV, and the defect's structures were given the same moves beforehand. The valence-band top is the perfect cell's highest level, moved by r²SCAN's step from its k-point to the true top. The gap of 10.25 eV is HSE06's by our DFT code on r²SCAN's structure, less the 0.01 eV by which relaxing narrowed it at the cell's k-point.", "The study in r²SCAN has these doubts. The closed shell at a charge of −1 came out unstable beside a stable open one, from whose structure it wasn't started. So a lower form or spin of it may have been missed, and its energy and levels aren't settled. The hybrid started only from its structures, so a level beside a charge of −1 isn't settled here either.", "With r²SCAN, VASP also relaxed the states that are stable or nearly so in a larger supercell, of 192 atoms whose images lie 13.7 Å apart, and corrected them likewise. That changed their energies by 0.00 eV at +1, +0.01 eV at 0, +0.10 eV at −1, +0.03 eV at −2 and +0.30 eV at −3. HSE06 wasn't run in that cell, and its energies at those charges are given the same changes. A still larger cell might move a level by up to as much again, either way.", "As the Fermi level rises through the gap, the defect's charge seems to go from +1 to 0, then −2, then −3. (+1/0) lies 7.92 eV above the valence-band top and 2.32 eV below the conduction-band bottom. (0/−2) isn't settled, and came out 9.44 eV above the valence-band top and 0.80 eV below the conduction-band bottom. It takes more than one electron at once (negative U), and there the charge −1 lies 0.17 eV higher. (−2/−3) lies 9.92 eV above the valence-band top and 0.33 eV below the conduction-band bottom.", "Counting from the valence-band top, the study from r²SCAN's energies, in HSE06's gap of 10.26 eV on r²SCAN's structure, has (+1/0) at 7.93 eV; (0/−2) at 9.42 eV; (−2/−3) at 9.89 eV. Not all of that study's levels are settled.", "At a charge of +1, it has 9 F at 2.08 to 2.33 Å, where Y had 9 F at 2.28 to 2.52 Å. At a charge of 0, with one unpaired electron and 94% of the atoms' spin on one Hf, it has 8 F at 2.17 to 2.25 Å, where Y had 9 F at 2.28 to 2.52 Å. At a charge of −2, with one unpaired electron and 75% of the atoms' spin on one Hf, it has 6 F at 2.15 to 2.33 Å, where Y had 9 F at 2.28 to 2.52 Å, and lies 0.8 Å off the site, and one F atom has moved 0.7 Å away from the defect's site. At a charge of −3, it has 6 F at 2.15 to 2.31 Å, where Y had 9 F at 2.28 to 2.52 Å, and lies 0.8 Å off the site, and one F atom has moved 0.8 Å away from the defect's site.", "The defect's own relaxation in HSE06 gained 0.01 eV at +1, 0.01 eV at 0, 0.03 eV at −1, 0.02 eV at −2 and 0.06 eV at −3.", "At a charge of 0 the defect can capture a hole from the valence-band top, which frees 7.92 eV. The atoms then move, by 4.6 amu^½ Å in mass-weighted distance, and give 1.73 eV to phonons, so the emission peaks at 6.19 eV. Of that relaxation, 0.57 eV is the correction for the cell's size, mostly for the ions' polarisation beyond it. The motion and its forces are only those within the cell. By the forces that set off that motion, the phonons' mean energy is 50 meV, and so the Huang–Rhys factor is 35. That makes the band 0.69 eV wide at half its height in the cold, and 0.80 eV at 300 K. The two states' parabolas cross 5.5 eV up, which is the classical barrier to capture without light. Any error in HSE06's gap passes into these energies. Stiff modes rule the phonons' mean energy, so the Huang–Rhys factor is a lower bound. In our one test, HSE06 put the emission of C in GaN 0.6 eV too low.", "In the study in r²SCAN, the last electron at a charge of −3 is bound hardly more deeply, if at all, than one that traps itself in the perfect crystal, which gains 1.32 eV with its self-interaction avoided. So it may belong or pass to the host, and that charge may not be stable. HSE06 often makes so wide a gap too narrow, by a few tenths of an eV or, in the widest, by over 2 eV, so levels may lie further from one edge or both than is given, and one just inside the true gap may be missed."]}, "run_times": {"this_property": ["Our DFT code, r²SCAN single point (16 atoms, 48 k-points): 14 s on 4 vCPUs (Intel Xeon).", "Our DFT code, HSE06 single point with band energies (16 atoms, 45 k-points, bands at 8 k-points): 62 s on 16 vCPUs (AMD EPYC).", "Our DFT code, r²SCAN single point with band energies (16 atoms, 108 k-points, bands at 4 k-points): 7 s on 4 vCPUs (AMD EPYC).", "Our DFT code, r²SCAN DFPT Γ-point phonons, permittivity and Born charges with their ground state (16 atoms, 48 k-points, further k-points of its own for the field's response): 24 s on 16 vCPUs (AMD EPYC).", "pydefect, finite-size charge corrections, 43 runs: 2 to 3 s each on 4 vCPUs, summing to 1.7 min.", "Its runs, timed or not, include those on the perfect crystal, and the semilocal search for the defect's structures."]}}